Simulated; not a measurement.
{"formula": "C12H14Cr2N2O7", "space_group": "P2_1", "property": "relaxed structure and formation energy", "method": {"name": "r²SCAN+rVV10", "program": "dft", "known_error": "On molecular and organic crystals with hydrogen in our tests, none with a Hubbard U, it put 14 formation energies 0.1 eV per atom below their measured enthalpies, and made volumes 5% too small, on average. Its competing phases and elements may have used any of our builds. Put on one zero, their energies agreed within 0.13 meV per atom in nine of ten, but about one magnetic run in fifty ended in another state."}, "notes": ["The hull is built from a list of measured and predicted phases of these elements, in the same method. Most of those were relaxed by a learned potential and then loosely by DFT, which in a few left the potential's cell as it was.", "In our tests the cohesive energies of 22 transition metals missed by 0.4 eV per atom on average, and a compound carries its elements' errors in proportion.", "The formation energy leaves out zero-point energy, which matters with so much hydrogen.", "The cohesive energy is relative to free atoms, and not to free molecules.", "An organic compound can lie far above the hull and still keep, since its bonds change only over high barriers.", "The groups are judged by their atoms' distances, and leave out bonds to metals.", "A label such as N1 counts that element's sites, in the structure's order.", "Our list of phases has no other structure of this formula, so none was compared.", "In a crystal of molecules, the gap in r²SCAN+rVV10 was typically 35 to 45% narrower than by G₀W₀ in our tests."], "values": {"formation_energy_eV_per_atom": -0.467, "energy_above_hull_meV_per_atom": 304, "cohesive_energy_eV_per_atom": 4.85, "band_gap_eV": 3.12, "gap_is_direct": false, "least_direct_gap_eV": 3.17, "density_g_per_cm3": 1.84, "volume_Å3_per_atom": 9.8, "magnetic_order": "none", "covalent_groups_of_non_metals_per_formula_unit": {"C12H14N2": 1}, "dimensions_of_bonding": 0, "is_polar": true, "nearest_neighbours_Å": {"H–C": 1.08, "N–C": 1.35, "Cr–O": 1.6}, "neighbours": {"N1 and N2": "3 C at 1.35 to 1.47 Å", "H1, H2, H3, H4, H5, H6, H7, H8, H9, H10, H11, H12, H13 and H14": "1 C at 1.08 to 1.09 Å", "Cr1 and Cr2": "4 O at 1.60 to 1.77 Å [CrO₄ tetrahedron, uneven bonds]", "C1 and C2": "2 H at 1.09 Å (109 to 110° apart), 1 N at 1.47 Å and 1 C at 1.52 Å (N–C–C 108 to 111°)", "C3, C4, C5 and C6": "1 H at 1.08 Å, 1 N at 1.35 Å and 1 C at 1.38 Å (N–C–C 120°)", "C7, C8, C9, C10, C11 and C12": "1 H at 1.08 to 1.09 Å and 2 C at 1.38 to 1.39 Å (C–C–C 119 to 120°)", "O1, O3, O4, O5, O6 and O7": "1 Cr at 1.60 to 1.61 Å", "O2": "2 Cr at 1.76 and 1.77 Å (128° apart)"}, "shortest_distances_of_other_pairs_Å": {"Cr–Cr": 3.18}, "lowest_mixture_of_other_formulas": [{"formula": "NH3·H2O", "space_group": "Pbca", "share_of_atoms": 0.378, "formation_energy_eV_per_atom": -0.675}, {"formula": "C", "share_of_atoms": 0.324}, {"formula": "Cr(OH)3", "space_group": "R-3", "share_of_atoms": 0.189, "formation_energy_eV_per_atom": -1.597, "structure_is_by_analogy": true}, {"formula": "CrO(OH)", "space_group": "Pmn2_1", "share_of_atoms": 0.108, "formation_energy_eV_per_atom": -1.982, "structure_is_from": "the Materials Project"}], "energy_above_that_mixture_meV_per_atom": 304}, "structure": {"cell": {"a": 8.23, "b": 9.008, "c": 9.785, "beta": 91.65}, "sites": [["N", "2a", 0.1561, 0.0033, 0.3303], ["N", "2a", 0.2156, 0.3036, 0.7991], ["H", "2a", -0.0078, 0.7484, 0.3148], ["H", "2a", 0.0255, 0.8109, 0.1455], ["H", "2a", 0.0469, 0.5706, 0.7851], ["H", "2a", 0.0881, 0.5074, 0.617], ["H", "2a", 0.1311, 0.8675, 0.4998], ["H", "2a", 0.1908, 0.1401, 0.1647], ["H", "2a", 0.1933, 0.4132, 0.9839], ["H", "2a", 0.2491, 0.194, 0.6173], ["H", "2a", 0.3424, 0.7194, 0.0988], ["H", "2a", 0.395, 0.5514, 0.5699], ["H", "2a", 0.4222, 0.8921, 0.5725], ["H", "2a", 0.4584, 0.632, 0.3216], ["H", "2a", 0.4881, 0.1752, 0.2231], ["H", "2a", 0.4822, 0.3689, 0.0553], ["Cr", "2a", 0.1494, 0.8748, 0.8608], ["Cr", "2a", 0.1535, 0.457, 0.334], ["C", "2a", 0.0175, 0.4868, 0.7078], ["C", "2a", 0.0434, 0.3299, 0.7623], ["C", "2a", 0.2162, 0.9334, 0.4432], ["C", "2a", 0.2506, 0.0878, 0.2518], ["C", "2a", 0.2765, 0.3541, 0.9199], ["C", "2a", 0.3083, 0.2263, 0.7128], ["C", "2a", 0.3779, 0.9481, 0.4806], ["C", "2a", 0.4134, 0.1051, 0.2853], ["C", "2a", 0.4361, 0.3266, 0.9583], ["C", "2a", 0.4678, 0.1945, 0.7477], ["C", "2a", 0.4675, 0.7442, 0.1279], ["C", "2a", 0.4779, 0.0356, 0.4009], ["O", "2a", 0.0332, 0.7538, 0.9306], ["O", "2a", 0.0299, 0.9964, 0.7565], ["O", "2a", 0.1277, 0.3168, 0.4337], ["O", "2a", 0.1974, 0.6033, 0.4225], ["O", "2a", 0.2395, 0.9737, 0.976], ["O", "2a", 0.2791, 0.7923, 0.7675], ["O", "2a", 0.2951, 0.4236, 0.2293]], "relaxed_in": "r²SCAN+rVV10", "before_relaxation": {"source": "a measured one from the Crystallography Open Database", "space_group": "P2_1", "cell": {"a": 8.288, "b": 9.072, "c": 10.018, "beta": 91.88}, "sites": [["N", "2a", 0.1566, 0, 0.333], ["N", "2a", 0.2116, 0.3051, 0.8067], ["H", "2a", 0.0033, 0.7543, 0.2891], ["H", "2a", 0.0255, 0.8297, 0.1461], ["H", "2a", 0.0532, 0.5604, 0.7672], ["H", "2a", 0.0836, 0.4861, 0.6247], ["H", "2a", 0.1471, 0.8742, 0.4983], ["H", "2a", 0.2039, 0.1266, 0.1768], ["H", "2a", 0.2087, 0.4086, 0.9836], ["H", "2a", 0.2552, 0.1971, 0.6392], ["H", "2a", 0.3633, 0.7255, 0.1015], ["H", "2a", 0.4142, 0.5465, 0.5715], ["H", "2a", 0.4189, 0.9038, 0.5611], ["H", "2a", 0.4759, 0.6428, 0.3058], ["H", "2a", 0.4783, 0.1593, 0.2339], ["H", "2a", 0.4796, 0.364, 0.0411], ["Cr", "2a", 0.1485, 0.8738, 0.8565], ["Cr", "2a", 0.1554, 0.4563, 0.3353], ["C", "2a", 0.0175, 0.4811, 0.7051], ["C", "2a", 0.0379, 0.3325, 0.7718], ["C", "2a", 0.2158, 0.9325, 0.4456], ["C", "2a", 0.2493, 0.0818, 0.2551], ["C", "2a", 0.2744, 0.3549, 0.9247], ["C", "2a", 0.3015, 0.2294, 0.7221], ["C", "2a", 0.3761, 0.9497, 0.4823], ["C", "2a", 0.4116, 0.1013, 0.2886], ["C", "2a", 0.4342, 0.3275, 0.9593], ["C", "2a", 0.4609, 0.1977, 0.754], ["C", "2a", 0.4726, 0.7471, 0.1255], ["C", "2a", 0.475, 0.0343, 0.4038], ["O", "2a", 0.0313, 0.7524, 0.9225], ["O", "2a", 0.0316, 0.9941, 0.7498], ["O", "2a", 0.1343, 0.3169, 0.4351], ["O", "2a", 0.2001, 0.6033, 0.4204], ["O", "2a", 0.2323, 0.9739, 0.9723], ["O", "2a", 0.2823, 0.7921, 0.7696], ["O", "2a", 0.2936, 0.4234, 0.23]]}}, "measured": ["Measured at 100 K: a = 8.288 Å, b = 9.072 Å, c = 10.018 Å and β = 91.88° (Gholizadeh et al., Acta Crystallographica E, 2012; COD 2233926). The relaxed volume is 3.7% smaller. In the measured cell, the relaxed fractional coordinates put every atom but H within 0.12 Å of its measured place, and every H within 0.29 Å. A measured place of H is often rough, above all where it was found with X-rays, which hardly see H and put it too near the atom that it is bonded to."], "notes_on_the_results": {"notes": ["DFT reaches this structure both by itself and after a learned potential has taken the relaxation's first steps. No distortion of lower symmetry was looked for, except any that an order of spins or orbitals brings, so the crystal may be unstable against one.", "Through its 4 O, each Cr shares a corner with 1 Cr (Cr–O–Cr 128°). That count leaves out N and C.", "The strongest bonds, judged by their lengths, form separate C₁₂H₁₄N₂ and Cr₂O₇ groups, and the shortest contact between those is H–O at 2.17 Å. Between atoms other than H it is C–O at 2.89 Å.", "The formation energy is relative to N₂ molecules, H₂ molecules, antiferromagnetic bcc Cr, graphite and O₂ molecules.", "No moments survive from a start with parallel spins.", "The band gap is indirect, from the zone-boundary point k = (0.5, 0, 0) to a point near k = (0, 0.33, 0.5). The least direct gap lies at a point near k = (0, 0.31, 0.5). Here k is in the reciprocal axes of the conventional cell."]}, "run_times": {"relaxation_and_ground_state": ["The learned potential PET-OMat, first guess at the structure, which DFT may not use (74 atoms): 39 s on 4 vCPUs (Intel Xeon).", "r²SCAN+rVV10 single point, 2 runs (74 atoms, spin-polarised): 29 s (12 k-points) and 36 s (16 k-points) on 16 vCPUs (Intel Xeon).", "r²SCAN+rVV10 relaxation, 3 runs (74 atoms): from 25 s (8 k-points, 10 steps) to 74 s (12 k-points, 13 steps) on 16 vCPUs, summing to 2.5 min.", "r²SCAN+rVV10 single point with band energies, 2 runs (74 atoms, 16 k-points): 37 s (bands at 25 k-points) and 41 s (bands at 46 k-points) on 16 vCPUs (Intel Xeon).", "Together these used 81 vCPU-minutes."]}}